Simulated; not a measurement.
{"fragment": "HCOO", "formula": "CHO2", "covered_by": "C6H6*, 3 in the cell, or 1.7 a nm²", "abbreviations": {"C6H6": "benzene, C6H6"}, "face": "Mo(110)", "about": "Part of a network of reactions for the thermal atomic layer deposition of Mo on itself. The slab was cut from the crystal at rev-vdW-DF2's lattice (a = 3.149 Å), and is 6.7 Å thick, with its lowest 50% of atoms held. In rev-vdW-DF2's tests of this slab with Cl, CO and an adatom, a finer k-mesh than the energies' moved an energy of adsorption by up to 0.03 eV (1.5%), a wider cell (where the site was the same) by 0.02 eV (0.8%), and more held layers by 0.02 eV (0.9%), where the percentages are of those energies' mean size. ", "method": "Plane-wave PAW DFT in our DFT code. rev-vdW-DF2 made the structures and vibrations, from starts that learned potentials proposed, and r²SCAN+rVV10, optB88-vdW and RPBE are single points on those structures. optB88-vdW is close kin to rev-vdW-DF2, so their agreement shows little. RPBE has no dispersion, so it binds large fragments too weakly, to the slab and to each other. A star marks what is adsorbed. Energies are electronic, with no zero-point energy unless they say so. PET-MAD ran with D3 dispersion. The slab is Mo100, with its lowest 50 atoms held, in a cell of 1.75 nm² by 22.5 Å, with a dipole correction. Its k-mesh is 2×2 shifted for structures and 3×3 for energies, which are extrapolated from a Gaussian smearing of 0.2 eV. Each energy had a search for lower electronic states. rev-vdW-DF2's also tested for a magnet, and the other methods have spin only where it found one. In a bond or a structure the slab's atoms are marked (s) and the layer's (l), and z is from the slab's highest atom under the layer alone. Atoms count as bonded within 1.22 times the sum of their covalent radii plus 0.1 Å, and hollows of different stacking aren't told apart. Wavenumbers are with the slab held still, so by the reduced mass the stretch of a bond to one of its atoms is too low, by up to about half where that atom is much the lighter. The layer is held still too, so the stretch of a heavy atom's bond to one of its light atoms can be several times too low. The layer's copies are spectators, and whatever the equation names is added to them. Every structure has that same count, which stay whole on the slab but are arranged anew, and its energy is taken against the layer alone, as its own search arranged it, which needn't be the lowest way. What is added can squeeze the spectators into the rest of a small cell, which can cost more than on a wide face at this coverage. Only a metal atom that is added, bare or in a complex, may bond to spectators, and not if one of its ligands is their like. Any other bond to one counts as another species, and so as another step. Whether such a layer would form, or last at a process's temperature, isn't tested here.", "the_layer_alone_in_rev-vdW-DF2": {"copies_by_their_bonds": {"C to 1 Mo (×3); C to 2 Mo (×2); C to 3 Mo": 3}}, "known_errors": ["Against 9 binding energies of H, O and small molecules on Ru, Rh and Ir, derived from measurements, the mean absolute error was 0.33 eV (29% of the mean size) in rev-vdW-DF2, 0.49 (43%) in r²SCAN+rVV10, 0.33 (29%) in optB88-vdW and 0.29 (25%) in RPBE. In rev-vdW-DF2, all of them were too strong. RPBE's error is mostly that of NH₃ and two alkanes, which it binds too weakly or not at all. In rev-vdW-DF2, 7 differences between them of over 0.2 eV (0.61 on average) were 25% off, and 100% had the right sign. So rev-vdW-DF2 missed our pass mark (0.2 eV and 25%, with differences under 50% off and 85% right in sign). Trends between faces are barely tested. No measured case had a halogen, a precursor or a large ligand, or was on Mo or a compound.", "That check is of clean faces. Among spectators only two values were checked, water's binding among O on Ru and CO's barrier to burning among O on Rh (with 0.44 of a layer, against the measured 0.5), and the mean absolute error was 0.18 eV (20% of the mean size) in rev-vdW-DF2, 0.33 (37%) in r²SCAN+rVV10, 0.18 (21%) in optB88-vdW and 0.27 (30%) in RPBE. These are too few for a pass.", "A lower arrangement may exist. A fragment that is no step's reactant has seldom had such a start.", "Of 161 random states and tops on covered faces, a search twice as long from another seed found one lower by over 0.1 eV for 29 (18%), by 1.12 eV at most, and only a higher one for 25. It found one for 1 of the 2 that had none.", "In 14 random cases with no spin in the narrower cells, VASP's r²SCAN+rVV10 gave the saddles' heights over their two ends within 0.008 eV of this program's on average (1.0% of their mean size), and 0.04 eV at worst."], "search": "The learned potential PET-MAD relaxed 73 starts, and then 32 changes to the lowest. Another learned potential relaxed the lowest again. DFT relaxed 4 of the proposed structures.", "reaction": "2 H2O(g) + CH4(g) → HCOO* + 3.5 H2(g)", "its_energy_eV": {"covered": {"rev-vdW-DF2": -0.2, "r²SCAN+rVV10": -0.15, "optB88-vdW": -0.29, "RPBE": 1.12, "range": "1.41 eV, 320% of their mean size (0.14 eV without RPBE)", "signs": "differ, but only by RPBE's"}, "clean": {"rev-vdW-DF2": -0.16, "r²SCAN+rVV10": -0.11, "optB88-vdW": -0.26, "RPBE": 0.98}}, "rise_from_the_clean_face_eV": {"rev-vdW-DF2": -0.04, "r²SCAN+rVV10": -0.05, "optB88-vdW": -0.04, "RPBE": 0.14, "range": "0.19 eV, of values near zero (0.01 eV without RPBE)", "signs": "differ, but only by RPBE's"}, "in_rev-vdW-DF2": {"bonded": "O to 2 Mo (×2); C to 2 Mo", "bonded_on_the_clean_face": "O to 2 Mo (×2); C to 2 Mo", "bonds_to_the_slab_Å": {"O1–Mo(s)": [2.17, 2.2], "C2–Mo(s)": [2.25, 2.62], "O4–Mo(s)": [2.17, 2.19]}, "own_bonds_Å": {"O1–C2": 1.37, "C2–H3": 1.1, "C2–O4": 1.37}, "bader_charge_e": -1.35, "bader_charges_e": {"O1": -1.11, "C2": 0.84, "H3": 0.04, "O4": -1.11}, "work_function_eV": {"the_layer_alone": 3.73, "with_it": 3.74}, "wavenumbers_cm-1": "162 220 241 340 375 460 590 815 1056 1076 1293 2946", "to_the_nearest_spectators_Å": ["O1–H(l) 2.22", "O4–H(l) 2.44", "H3–H(l) 2.82"], "structure_Å": "O1 0.00 0.00 1.57; C2 -1.15 -0.72 1.77; H3 -1.13 -1.31 2.70; O4 -2.35 -0.07 1.57; Mo(s) 0.63 -1.26 -0.07; Mo(s) -0.30 1.32 -0.16; Mo(s) -2.14 -1.38 -0.15; Mo(s) -3.08 1.20 -0.04; H(l) 1.58 1.28 2.48; H(l) -3.19 -2.14 2.55; H(l) -1.01 -4.07 2.12"}, "notes": ["Some of the clean face's values are from a cell of another width."], "run_times": ["a search for a fragment's layers with the learned potential PET-MAD (172 atoms): 2,164 s on 16 vCPUs (Intel Xeon).", "anneals by molecular dynamics, and relaxations with a learned potential, and not DFT (136 atoms): 90 s on one shared H100.", "relaxations with a learned potential, and not DFT, 2 runs (136 to 140 atoms): 2 s each on one shared H100.", "rev-vdW-DF2 relaxation of a slab in our DFT code, 8 runs (136 to 140 atoms): 188 to 934 s each on 16 vCPUs (AMD EPYC, Intel Xeon).", "rev-vdW-DF2 single point on a slab in our DFT code, with a search for lower electronic states, 4 runs (136 to 140 atoms): 117 to 1,660 s each on 16 vCPUs (AMD EPYC, Intel Xeon).", "a search for a fragment's poses with the learned potential PET-MAD (104 atoms): 694 s on 16 vCPUs (Intel Xeon).", "a search for a fragment's poses among spectators with the learned potential PET-MAD (140 atoms): 739 s on 16 vCPUs (Intel Xeon).", "r²SCAN+rVV10 single point on a slab in our DFT code, with a search for lower electronic states, 2 runs (136 to 140 atoms): 258 to 419 s each on 16 vCPUs (AMD EPYC, Intel Xeon).", "optB88-vdW single point on a slab in our DFT code, with a search for lower electronic states, 2 runs (136 to 140 atoms): 211 to 295 s each on 16 vCPUs (Intel Xeon).", "RPBE single point on a slab in our DFT code, with a search for lower electronic states, 2 runs (136 to 140 atoms): 78 to 91 s each on 16 vCPUs (AMD EPYC).", "rev-vdW-DF2 force constants of an adsorbate by finite differences in our DFT code (140 atoms): 1,170 s on 16 vCPUs (Intel Xeon)."]}